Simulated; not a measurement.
{"formula": "BaTiO3", "space_group": "Pm-3m", "property": "relaxed structure and ground state", "method": {"name": "r²SCAN", "program": "ABINIT 10.8.3", "in_general": "The crystal is relaxed with density functional theory in ABINIT, a plane-wave PAW code, using r²SCAN, a meta-GGA functional, with spin. DFT starts from a learned potential's guess (PET-MAD or PET-OMat) where that lies near the starting structure, and from the starting structure too where the guess goes far. A few collinear magnetic orders are tried wherever a moment survives, and the relaxation keeps the starting symmetry unless such an order lowers it. All this is at 0 K, for perfectly ordered crystals, without zero-point energy, spin–orbit coupling, a Hubbard U or long-range dispersion forces. ABINIT's PAW files are the JTH set, which was made with PBE.", "caveats": ["With this program's PAW files, the formation energies of some oxides, nitrides and fluorides lay 0.04 to 0.07 eV per atom from another program's in tests."]}, "values": {"volume_Å3_per_atom": 12.86, "density_g_per_cm3": 6.02, "formation_energy_eV_per_atom": -3.361, "band_gap_eV": 2.11, "least_direct_gap_eV": 2.26, "magnetic_order": "none"}, "structure": {"cell": {"a": 4.006}, "sites": [["Ba", "1a", 0, 0, 0], ["Ti", "1b", 0.5, 0.5, 0.5], ["O", "3c", 0, 0.5, 0.5]], "relaxed_in": "r²SCAN", "starting_structure": "a calculated one from the Materials Project", "before_relaxation": {"space_group": "Pm-3m", "cell": {"a": 3.993}, "sites": [["Ba", "1a", 0, 0, 0], ["Ti", "1b", 0.5, 0.5, 0.5], ["O", "3c", 0, 0.5, 0.5]]}}, "measured": ["Measured at 298 K, in space group P4mm: a = 3.990 Å and c = 4.023 Å (Aimi et al., Journal of the Ceramic Society of Japan, 2020; COD 1559964). The relaxed volume is 0.4% larger. The relaxed crystal is more symmetric than the measured one: its cell's shape differs by strains of up to 0.6%, and its atoms are displaced by up to 0.11 Å."], "notes_on_the_results": {"notes": ["Relaxed BaTiO₃: space group Pm-3m, 5 atoms in the primitive cell, 12.86 Å³ per atom, 6.02 g/cm³", "Neighbours: Ba has 12 O at 2.83 Å [BaO₁₂ cuboctahedron]. Ti has 6 O at 2.00 Å [TiO₆ octahedron]. O has 2 Ti at 2.00 Å (180° apart) and 4 Ba at 2.83 Å. The shortest Ba–Ti distance is 3.47 Å.", "Formation energy: −3.361 eV per atom, from bcc Ba (space group Im-3m), ω-Ti (space group P6/mmm, lower in r²SCAN than its usual form) and O₂ molecules.", "Magnetism: no moments survive from a start with parallel spins.", "Band gap (r²SCAN): 2.11 eV, indirect, from R to Γ. The least direct gap is 2.26 eV, at Γ."]}, "run_times": {"this_calculation": ["The learned potential PET-MAD, first guess at the structure, which DFT may not use (5 atoms): 10 s on 4 vCPUs (AMD EPYC).", "ABINIT, r²SCAN single point, 2 runs (5 atoms): 45 s (500 k-points) and 53 s (5×5×5 k-mesh, spin-polarised, light settings) on 16 vCPUs (AMD EPYC).", "The learned potential PET-OMat, finite-difference Hessian to precondition DFT's relaxation (5 atoms): 8 s on 4 vCPUs (AMD EPYC).", "ABINIT, r²SCAN relaxation (5 atoms, 5×5×5 k-mesh, 2 steps): 55 s on 16 vCPUs (AMD EPYC).", "ABINIT, r²SCAN single point with band energies (5 atoms, 128 k-points, bands at 49 k-points): 54 s on 16 vCPUs (AMD EPYC).", "Together these used 56 vCPU-minutes."]}}